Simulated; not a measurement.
{"formula": "CsRb2CdH5", "space_group": "I4/mcm", "property": "effective masses", "method": {"name": "r²SCAN without spin–orbit coupling or phonons, as the bare bands' conductivity masses, averaged over each edge's carriers at 300 K", "program": "The DFT code and BoltzTraP2 26.3.1", "known_error": "In our tests against HSE06 with spin–orbit coupling, r²SCAN's mean masses were 8% off for the electrons of 12 semiconductors and 13% off for the holes of nine, which were mostly too light."}, "notes": ["A carrier's mass is the harmonic mean over directions.", "The distance to the next band is the least at one k-point, among the states within 0.1 eV of the edge.", "The remaining notes are on the crystal's structure and ground state.", "The gap in r²SCAN is typically 20 to 30% too narrow, by our tests."], "structure": {"cell": {"a": 8.079, "c": 12.334}, "sites": [["Cs", "4a", 0, 0, 0.25], ["Rb", "8h", 0.1804, 0.6804, 0], ["Cd", "4b", 0, 0.5, 0.25], ["H", "4c", 0, 0, 0], ["H", "16l", 0.1269, 0.6269, 0.3413]], "relaxed_in": "r²SCAN", "starting_structure": "a calculated one from the Alexandria database"}, "values": {"electron_mass_mₑ": 0.64, "electron_masses_by_direction_mₑ": {"in the ab plane": 0.66, "along c": 0.59}, "electron_density_of_states_mass_mₑ": 1.1, "effective_density_of_conduction_states_at_300_K_per_cm3": 3.1e+19, "conduction_bottom_at": "Γ", "distance_to_the_next_conduction_band_eV": 0.02, "hole_mass_mₑ": 1.1, "hole_masses_by_direction_mₑ": {"in the ab plane": 1.6, "along c": 0.69}, "hole_density_of_states_mass_mₑ": 1.1, "effective_density_of_valence_states_at_300_K_per_cm3": 3.1e+19, "valence_top_at": "Γ", "distance_to_the_next_valence_band_eV": 0.88}, "ground_state": {"method": "r²SCAN", "program": "dft", "energy_above_hull_meV_per_atom": 0, "magnetic_order": "none"}, "run_times": {"this_property": ["r²SCAN single point with band energies (18 atoms, 3×3×3 k-mesh, bands at 18 k-points): 20 s on 4 vCPUs (Intel Xeon).", "r²SCAN single point with band energies, 5 runs (18 atoms, 3×3×3 k-mesh): from 11 s (bands at 182 k-points) to 33 s (bands at 320 k-points) on 16 vCPUs (Intel Xeon), summing to 93 s.", "BoltzTraP2, band interpolation and Boltzmann transport (18 atoms, 4 bands, 386 irreducible k-points): 6 s on 4 vCPUs (AMD EPYC).", "Together these used 27 vCPU-minutes."]}}